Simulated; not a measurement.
{"formula": "Fe3Co2", "space_group": "R-3m", "property": "magnetic ground state among collinear orders", "method": {"name": "r²SCAN", "program": "dft", "known_error": "On metals of V to Ni other than oxides and halides in our tests, it told rightly whether a magnet has a net moment or is an antiferromagnet in 82 of 96, made strong magnets' net moments 14% too large on average, and gave moments to 13 of 22 that have no magnetic order. Its competing phases and elements may have used one too. Put on one zero, their energies agreed within 0.13 meV per atom in nine of ten, but about one magnetic run in fifty ended in another state."}, "notes": ["The moments are spins alone, and a site's is that within a sphere whose radius is about 0.4 of its atom's shortest bond.", "A label such as Fe1 counts that element's sites, in the structure's order.", "Moments that are too large can reverse the polarisation's sign, as they do in iron.", "r²SCAN puts the magnetic metals Cr, Fe and Co too low in energy beside many of their compounds, so one that has been made can seem unstable, most of all where that element is among its competing phases.", "In our tests r²SCAN made most magnetic metals' net moments too large, a few by over half. A weak moment can be several times too large, and even a large one may not be real."], "caution": "Some of these results are doubtful; see the notes after them.", "structure": {"cell": {"a": 4.015, "c": 12.312}, "sites": [["Fe", "3a", 0, 0, 0], ["Fe", "6c", 0, 0, 0.2031], ["Co", "6c", 0, 0, 0.4005]], "relaxed_in": "r²SCAN", "starting_structure": "a calculated one from the Alexandria database"}, "values": {"magnetic_order": "ferromagnetic", "kind_of_order_is_decided_in_this_method": true, "net_moment_μB_per_formula_unit": 12.14, "magnetisation_T": 2.47, "site_moments_μB": {"Fe1": 3.0, "Fe2": 2.9, "Co": 1.99}, "spin_polarisation_at_fermi_level_percent": -38, "list_of_orders": [{"order": "parallel spins", "energy_meV_per_magnetic_atom": 0}, {"order": "spins opposed in none of the Co–Fe2 pairs at 2.43 Å, none at 2.44 Å, all of the Co–Co pairs at 2.45 Å and none of the Co–Fe1 pairs at 2.46 Å", "energy_meV_per_magnetic_atom": 250}, {"order": "spins opposed in none of the Co–Fe2 pairs at 2.43 Å, 1/3 at 2.44 Å, none of the Co–Co pairs at 2.45 Å and 1/3 of the Co–Fe1 pairs at 2.46 Å", "energy_meV_per_magnetic_atom": 253}, {"order": "spins opposed in all of the Co–Fe2 pairs at 2.43 Å, 1/3 at 2.44 Å, none of the Co–Co pairs at 2.45 Å and 1/3 of the Co–Fe1 pairs at 2.46 Å", "energy_meV_per_magnetic_atom": 381}]}, "measured": ["Measured on Co0.4Fe0.6 (alloy): saturation magnetisation 2.45 T (film, electrodeposited with boron reducer, as deposited).", "Measured on Co0.4Fe0.6 (alloy): saturation magnetisation 2.43 T (film, electrodeposited with boron reducer, annealed at 200 C)."], "ground_state": {"method": "r²SCAN", "program": "dft", "energy_above_hull_meV_per_atom": 33}, "notes_on_the_results": {"notes": ["By their coarse meshes of k-points, the list's energies can be several meV off.", "The polarisation is averaged over about 0.1 eV, and is negative since it favours the minority spin.", "Another structure of this formula, one from Alexandria in space group I4/mmm, lies 30 meV per atom below the crystal.", "This is the lowest state found from 19 collinear starts. The list's distances and energies, per Fe or Co atom, are from rougher runs with fewer k-points, on the structure relaxed from parallel spins. With the two compared states relaxed and with the full k-points, the best other state lies 231 meV per Fe or Co atom higher. The list leaves out further states, from +333 up."]}}